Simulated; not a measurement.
{"formula": "ZrRu5Ga4", "space_group": "P4/mmm", "property": "plasma frequency and Fermi velocity", "method": {"name": "r²SCAN", "program": "The DFT code and BoltzTraP2 26.3.1", "known_error": "In our tests on 28 metals, its plasma frequencies missed the measured ones by 13% in the median and were mostly too high, most of all in the magnets Fe and FeSn, at 1.7 and 2.6 times the measured."}, "notes": ["BoltzTraP2 interpolated the bands from 891 irreducible k-points. The sums over the Fermi surface are at 300 K, without spin–orbit coupling. The plasma frequency is Drude's, unscreened. All electrons are taken to have one mean free path λ, which isn't calculated. Correlations that make electrons heavier are left out.", "These are the figures of the magnetic order that is given, and can change much with that order."], "caution": "The crystal's structure or ground state is in some doubt; see the notes after the results.", "values": {"plasma_frequency_eV": 5.36, "rms_fermi_velocity_1e5_m_per_s": 4.96, "resistivity_times_mean_free_path_1e-16_ohm_m2": 9.93, "lowest_plasma_frequency_eV": 3.82, "highest_plasma_frequency_eV": 5.98, "resistivity_times_mean_free_path_along_best_axis_1e-16_ohm_m2": 8.13, "resistivity_times_mean_free_path_along_worst_axis_1e-16_ohm_m2": 17.8, "spin_polarisation_of_current_percent": 1}, "structure": {"cell": {"a": 3.089, "c": 14.969}, "sites": [["Zr", "1a", 0, 0, 0], ["Ru", "1d", 0.5, 0.5, 0.5], ["Ru", "2h", 0.5, 0.5, 0.1105], ["Ru", "2h", 0.5, 0.5, 0.3048], ["Ga", "2g", 0, 0, 0.2076], ["Ga", "2g", 0, 0, 0.402]], "relaxed_in": "r²SCAN", "starting_structure": "a calculated one from the Alexandria database"}, "ground_state": {"method": "r²SCAN", "program": "dft", "energy_above_hull_meV_per_atom": 73, "magnetic_order": "ferromagnetic", "kind_of_order_is_decided_in_this_method": false}, "notes_on_the_results": {"notes": ["The plasma frequency is 5.98 eV in the ab plane and 3.82 along c, with a root mean square of 5.36.", "The resistivity times λ is 8.13 × 10⁻¹⁶ Ω m² in the ab plane and 17.8 along c, with a harmonic mean of 9.93.", "The mean plasma frequency is 3.80 eV for the majority spin and 3.77 eV for the minority spin, which add in squares. In these sums the two spins have 0.24 and 0.39 states per eV and atom, with root-mean-square velocities of 5.70 and 4.44 × 10⁵ m/s. With one relaxation time, the current's spin polarisation is 1%, in favour of the majority spin.", "The remaining notes are on the crystal's structure and ground state.", "The magnetic order is undecided, since the lowest states are too close to rank with confidence. DFT often gives a metal weak moments that the real one lacks, so this one's may not be real.", "The ground state leaves out spin–orbit coupling, which is strong on Ru, and can change or remove the moments, and with them the order and any gap."]}, "run_times": {"this_property": ["r²SCAN single point with band energies, 8 runs (10 atoms, 676 k-points, spin-polarised): from 13 s (bands at 366 k-points) to 46 s (bands at 446 k-points) on 16 vCPUs, summing to 3.5 min.", "BoltzTraP2, band interpolation and Boltzmann transport, 4 runs (10 atoms, 20 bands): from 13 s (63 irreducible k-points) to 22 s (366 irreducible k-points) on 4 vCPUs (AMD EPYC), summing to 77 s.", "Together these used 62 vCPU-minutes."]}}